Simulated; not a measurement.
{"formula": "Ba3Sr3Sb4As2", "space_group": "P-62m", "property": "relaxed structure and formation energy", "method": {"name": "r²SCAN+rVV10", "program": "dft"}, "notes": ["A learned potential took the relaxation's first steps, and DFT finished it. No distortion of lower symmetry was looked for, except any that an order of spins or orbitals brings, so the crystal may be unstable against one.", "The values with spin–orbit coupling rest on a further run, with no atom moved. All the others leave it out.", "The hull is built from a list of measured and predicted phases of these elements, in the same method. Most of those were relaxed by a learned potential and then loosely by DFT, which in a few left the potential's cell as it was.", "Our list of phases has no other structure of this formula, so none was compared.", "With spin–orbit coupling a gap in r²SCAN+rVV10 is usually too narrow, so it needn't be nearer the real one than the gap without."], "caution": "Some of these results are doubtful; see the notes after them.", "values": {"formation_energy_eV_per_atom": -1.212, "energy_above_hull_meV_per_atom": 30, "cohesive_energy_eV_per_atom": 3.7, "band_gap_eV": 0.22, "gap_is_direct": false, "least_direct_gap_eV": 0.88, "density_g_per_cm3": 4.85, "volume_Å3_per_atom": 37.45, "magnetic_order": "none", "formation_energy_with_spin_orbit_eV_per_atom": -1.214, "band_gap_with_spin_orbit_eV": 0.09, "least_direct_gap_with_spin_orbit_eV": 0.87, "dimensions_of_bonding": 3, "is_polar": false, "nearest_neighbours_Å": {"As–As": 2.49, "Sb–Sb": 2.98, "Sr–As": 3.23, "Ba–As": 3.35}, "neighbours": {"Ba": "2 As at 3.35 Å and 4 Sb at 3.46 Å", "Sr": "2 As at 3.23 Å and 4 Sb at 3.45 Å", "Sb": "1 Sb at 2.98 Å, 3 Sr at 3.45 Å and 3 Ba at 3.46 Å", "As": "1 As at 2.49 Å, 3 Sr at 3.23 Å and 3 Ba at 3.35 Å"}, "lowest_mixture_of_other_formulas": [{"formula": "SrAs", "space_group": "P-62m", "share_of_atoms": 0.333, "formation_energy_eV_per_atom": -1.297, "structure_is_from": "the Materials Project"}, {"formula": "Ba3Sb4", "space_group": "Fdd2", "share_of_atoms": 0.292, "formation_energy_eV_per_atom": -1.104, "structure_is_by_analogy": true}, {"formula": "Ba2Sr3Sb4", "space_group": "P2_1/c", "share_of_atoms": 0.25, "formation_energy_eV_per_atom": -1.295, "structure_is_by_analogy": true}, {"formula": "Ba5Sb4", "space_group": "Cmce", "share_of_atoms": 0.125, "formation_energy_eV_per_atom": -1.316, "structure_is_from": "the Materials Project"}], "energy_above_that_mixture_meV_per_atom": 30}, "structure": {"cell": {"a": 8.854, "c": 6.619}, "sites": [["Ba", "3f", 0.298, 0, 0], ["Sr", "3g", 0.6628, 0, 0.5], ["Sb", "4h", "1/3", "2/3", 0.2247], ["As", "2e", 0, 0, 0.3119]], "relaxed_in": "r²SCAN+rVV10", "before_relaxation": {"source": "a calculated one from the Open Quantum Materials Database", "space_group": "P-62m", "cell": {"a": 8.966, "c": 6.607}, "sites": [["Ba", "3f", 0.3014, 0, 0], ["Sr", "3g", 0.6659, 0, 0.5], ["Sb", "4h", "1/3", "2/3", 0.2313], ["As", "2e", 0, 0, 0.3087]]}}, "notes_on_the_results": {"notes": ["With a gap as narrow as this crystal's, r²SCAN+rVV10 can put the wrong valley lowest, as it does in Ge.", "The formation energy is relative to bcc Ba, fcc Sr (ferromagnetic in r²SCAN+rVV10, unlike the real metal; the moments lower that metal by about 8 meV per Sr atom), rhombohedral Sb and grey As.", "No moments survive from a start with parallel spins.", "The band gap is indirect, from Γ to A. The least direct gap lies at A.", "In r²SCAN+rVV10, a gap as narrow as this crystal's is often half the real one, or less."], "on_the_method": {"known_error": "On compounds with a large volume per atom in our tests, it missed measured formation enthalpies by 0.06 eV per atom and volumes by 1.7% on average. Its competing phases and elements may have used any of our builds. Put on one zero, their energies agreed within 0.13 meV per atom in nine of ten, but about one magnetic run in fifty ended in another state."}}, "run_times": {"relaxation_and_ground_state": ["The learned potential PET-MAD, first guess at the structure, which DFT may not use (12 atoms): 8 s on 4 vCPUs (AMD EPYC).", "r²SCAN+rVV10 single point, 2 runs (12 atoms, 36 k-points): 17 s and 25 s (spin-polarised) on 4 vCPUs (AMD EPYC).", "r²SCAN+rVV10 relaxation, 2 runs (12 atoms): 16 s (80 k-points, 7 steps) and 19 s (150 k-points, 5 steps) on 16 vCPUs (AMD EPYC).", "r²SCAN+rVV10 single point with band energies (12 atoms, 80 k-points, bands at 35 k-points): 15 s on 16 vCPUs (AMD EPYC).", "r²SCAN+rVV10 single point with band energies (12 atoms, 80 k-points, bands at 6 k-points): 21 s on 4 vCPUs (AMD EPYC).", "r²SCAN+rVV10+SOC single point with band energies, 2 runs (12 atoms, 36 k-points): 19 s (bands at 8 k-points) and 20 s (with a search for the band edges over many further k-points) on 16 vCPUs (AMD EPYC).", "Together these used 28 vCPU-minutes."]}}